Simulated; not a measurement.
{"formula": "Al2(HPO3)3·4H2O", "space_group": "P2_1", "property": "effective masses", "method": {"name": "r²SCAN without spin–orbit coupling or phonons, as the bare bands' conductivity masses, averaged over each edge's carriers at 300 K", "program": "The DFT code and BoltzTraP2 26.3.1", "known_error": "We have no test on bands as narrow as its holes', whose masses depend strongly on the functional, and whose real carriers often hop as small polarons, while in our tests the electrons' masses of 12 semiconductors were 8% off HSE06's."}, "notes": ["A carrier's mass is the harmonic mean over directions.", "The distance to the next band is the least at one k-point, among the states within 0.1 eV of the edge.", "A density-of-states mass gives the effective density of states at 300 K, and can lie under the conductivity mass where a band isn't parabolic.", "Values are capped at 50 mₑ. A heavier mass is only rough, and the interpolation's noise can make it far too light.", "Coordinates of k are in the reciprocal axes of the conventional cell.", "The remaining notes are on the crystal's structure and ground state.", "The gap in r²SCAN is typically 20 to 30% too narrow, by our tests."], "values": {"electron_mass_mₑ": 1.5, "electron_masses_by_direction_mₑ": {"along b": 0.96, "at 8° from a": 1.2, "at 8° from the normal to the ab plane": 8.2}, "electron_density_of_states_mass_mₑ": 2.5, "effective_density_of_conduction_states_at_300_K_per_cm3": 9.9e+19, "conduction_bottom_at": "near k = (0.05, 0, 0.3)", "distance_to_the_next_conduction_band_eV": 0.51, "hole_mass_mₑ": 17, "hole_masses_by_direction_mₑ": {"along b": 12, "at 2° from [101]": 12, "at 6° from [10−1]": "over 50"}, "hole_density_of_states_mass_mₑ": 13, "effective_density_of_valence_states_at_300_K_per_cm3": 1.2e+21, "valence_top_at": "zone-boundary point k = (0.5, 0, −0.5)", "distance_to_the_next_valence_band_eV": 0.0}, "structure": {"cell": {"a": 7.564, "b": 9.917, "c": 8.1, "beta": 111.15}, "sites": [["Al", "2a", 0.0635, 0, 0.0234], ["Al", "2a", 0.4116, 0.7737, 0.6246], ["H", "2a", 0.0459, 0.738, 0.457], ["H", "2a", 0.1058, 0.1594, 0.3674], ["H", "2a", 0.1285, 0.8251, 0.336], ["H", "2a", 0.1614, 0.5932, 0.2923], ["H", "2a", 0.241, 0.4538, 0.244], ["H", "2a", 0.2616, 0.2424, 0.5069], ["H", "2a", 0.2699, 0.9478, 0.7706], ["H", "2a", 0.2697, 0.0297, 0.6026], ["H", "2a", 0.3509, 0.6792, 0.0768], ["H", "2a", 0.3793, 0.3065, 0.9154], ["H", "2a", 0.461, 0.4535, 0.7829], ["P", "2a", 0.2184, 0.7215, 0.9142], ["P", "2a", 0.2526, 0.2747, 0.9994], ["P", "2a", 0.4554, 0.9737, 0.3429], ["O", "2a", 0.0408, 0.6375, 0.8779], ["O", "2a", 0.084, 0.3686, 0.923], ["O", "2a", 0.1368, 0.5188, 0.2088], ["O", "2a", 0.1538, 0.1837, 0.493], ["O", "2a", 0.1592, 0.7539, 0.4258], ["O", "2a", 0.1845, 0.8721, 0.9267], ["O", "2a", 0.2039, 0.1276, 0.9547], ["O", "2a", 0.2409, 0.9744, 0.2504], ["O", "2a", 0.3049, 0.6975, 0.7741], ["O", "2a", 0.3244, 0.9509, 0.6773], ["O", "2a", 0.3531, 0.3025, 0.1973], ["O", "2a", 0.4683, 0.6044, 0.5603], ["O", "2a", 0.4885, 0.353, 0.5311]], "relaxed_in": "r²SCAN", "starting_structure": "a calculated one from the Materials Project"}, "ground_state": {"method": "r²SCAN", "program": "dft", "energy_above_hull_meV_per_atom": 2, "magnetic_order": "none"}, "notes_on_the_results": {"notes": ["Holes, whose edge lies at the zone-boundary point k = (0.5, 0, −0.5): 12.1 mₑ along b, 12.3 at 2° from [101] and 65 at 6° from [10−1], with a harmonic mean of 16.7. Their density-of-states mass, with all bands and valleys, is 13.2 mₑ. At the edge's own wavevector, the next band lies 0.12 eV lower. Among the states within 0.1 eV of the edge, that vertical distance falls to zero."]}, "run_times": {"this_property": ["r²SCAN single point with band energies, 5 runs (58 atoms, 20 k-points): from 37 s (bands at 40 k-points) to 3.2 min (bands at 320 k-points) on 16 vCPUs (AMD EPYC), summing to 9.4 min.", "BoltzTraP2, band interpolation and Boltzmann transport (58 atoms, 9 bands, 509 irreducible k-points): 4 s on 4 vCPUs (AMD EPYC).", "Together these used 2.5 vCPU-hours."]}}